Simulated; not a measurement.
{"formula": "BiSBr", "space_group": "Pnma", "property": "an insulator's gap by self-consistent GW, the same whatever the starting functional", "method": {"name": "QSGW, starting from the crystal as relaxed in r²SCAN+rVV10", "program": "VASP 6.6.1; our DFT code", "as_run": ["QSGW, by VASP on top of our DFT code's G₀W₀, on the structure that r²SCAN+rVV10 relaxed in our DFT code, without spin–orbit coupling or phonons. Starting from HSE06, the levels and orbitals are iterated in both G and the screening."], "by_quantity": ["band gap, least direct gap: QSGW"], "in_general": "Quasiparticle self-consistent GW iterates the levels and orbitals until they reproduce themselves, so it doesn't depend on the starting functional. Its screening lacks the attraction between electrons and holes and is too weak, so its gaps were 0.55 eV wider than measured ones on average over 154 crystals (Großmann and colleagues, 2025). Spin–orbit coupling and phonons, which both narrow gaps, are left out. Our DFT code calculates the first step and VASP the further cycles. Our own scripts extrapolate the first step in plane waves and k-points, add the cycles' change, corrected for their coarse mesh, and interpolate onto denser bands."}, "notes": ["QSGW, by VASP on top of our DFT code's G₀W₀, on the structure that r²SCAN+rVV10 relaxed in our DFT code, without spin–orbit coupling or phonons. Starting from HSE06, the levels and orbitals are iterated in both G and the screening."], "values": {"band_gap_by_QSGW_in_eV": 3.25, "least_direct_gap_by_QSGW_in_eV": 3.41}, "structure": {"cell": {"a": 8.23, "b": 4.06, "c": 9.821}, "sites": [["Bi", "4c", 0.1366, 0.25, 0.132], ["S", "4c", 0.3344, 0.25, 0.4483], ["Br", "4c", 0.0106, 0.25, 0.6742]], "relaxed_in": "r²SCAN+rVV10", "starting_structure": "a calculated one from the Materials Project"}, "notes_on_the_results": {"notes": ["Band gap by QSGW: 3.25 eV, indirect, from a point near k = (0, 0.19, 0) to a point near k = (0.25, 0, 0.33). The least direct gap is 3.41 eV, at Γ. Here k is in the reciprocal axes of the conventional cell.", "Between the two edge states HSE06 gives a gap of 2.68 eV, one step of GW from it gives 3.02 and QSGW gives 3.25.", "Spin–orbit coupling narrows r²SCAN's gap by 0.62 eV, which isn't included."], "on_the_method": {"caveats": ["The numerical error is about ±0.14 eV, its largest part from interpolating between the mesh's k-points."], "uncertainty_of_the_calculation": {"band gap": "0.14 eV"}}}, "run_times": {"this_calculation": ["Our DFT code, G₀W₀@HSE06 quasiparticle energies with their ground state (12 atoms, 8 k-points, 801 bands, 100 eV screening cutoff): 62 min on 4 vCPUs (AMD EPYC).", "Our DFT code, G₀W₀@HSE06 quasiparticle energies with their ground state (12 atoms, 20 k-points, 801 bands, 100 eV screening cutoff): 8.6 min on 16 vCPUs (AMD EPYC).", "Our DFT code, G₀W₀@r²SCAN quasiparticle energies with their ground state, 3 runs (12 atoms, 2 k-points): from 88 s (801 bands, 100 eV screening cutoff) to 4.8 min (1,671 bands, 165 eV screening cutoff) on 4 vCPUs, summing to 9.4 min.", "Our DFT code, G₀W₀@r²SCAN quasiparticle energies with their ground state (12 atoms, 2 k-points, 3,216 bands, 260 eV screening cutoff): 7.2 min on 16 vCPUs (AMD EPYC).", "Our DFT code, r²SCAN+rVV10 single point with band energies, 2 runs (12 atoms, 36 k-points): 15 s (bands at 8 k-points) and 15 s (bands at 1 k-point) on 4 vCPUs (Intel Xeon).", "Our DFT code, r²SCAN single point, 2 runs (12 atoms): 8 s (36 k-points) and 16 s (126 k-points) on 4 vCPUs (Intel Xeon).", "Our DFT code, r²SCAN single point with band energies (12 atoms, 36 k-points, bands at 69 k-points): 6 s on 16 vCPUs (AMD EPYC).", "Our DFT code, r²SCAN single point with band energies, 3 runs (12 atoms, 36 k-points): from 10 s (bands at 3 k-points) to 23 s (bands at 34 k-points) on 4 vCPUs (Intel Xeon), summing to 44 s.", "Our DFT code, r²SCAN+SOC single point with band energies (12 atoms, 36 k-points, with a search for the band edges over many further k-points): 3.6 min on 16 vCPUs (AMD EPYC)."]}}